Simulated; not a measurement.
{"formula": "Cd2ZnSe2S", "space_group": "Cmc2_1", "property": "point defect", "of": {"defect": "Se vacancy"}, "method": {"name": "r²SCAN+rVV10 supercell at one k-point, searched from several starting structures in PBEsol, corrected for its size, and set against HSE06's band edges", "program": "VASP 6.6.1, with our DFT code for the band edges and the permittivity, and pydefect 0.10.1 for the correction", "known_error": "Seven anion vacancies' levels were 0.6 eV from measured ones on average; formation energies were 0.5 eV off for Schottky and Frenkel pairs, nearly all in halides, and a like calculation of neutral oxygen vacancies was 0.8 eV off."}, "notes": ["Charges from +2 to −2 were calculated, in a supercell of 48 atoms whose images lie 9.8 Å apart. There, at one mean-value k-point, away from Γ, VASP relaxed 14 defect structures with PBEsol, and then, with r²SCAN+rVV10, the best at each charge that the defect held. A relaxation stops, often at its first step in the second functional, once it is predicted to gain under 4 meV more in the first or 8 meV in the second, and that gain is counted. One that runs out of steps may have up to 50 meV left. The size correction (after Kumagai and Oba) uses a static permittivity of 9.2 to 9.8 by axis.", "The remaining notes are on the crystal's structure and ground state.", "The gap in r²SCAN+rVV10 is typically 20 to 30% too narrow, by our tests."], "values": {"host_band_gap_eV": 2.03, "stable_charges": [2, 0], "transition_levels": [{"charges": "+2/0", "above_valence_band_eV": 0.87, "below_conduction_band_eV": 1.16}], "formation_energy_with_fermi_level_at_valence_band_top_eV": {"+2": -0.41, "+1": 0.97, "0": 1.33, "-1": 3.95, "-2": 6.31}, "formation_energy_with_fermi_level_in_mid_gap_eV": 1.33, "growth_for_these_energies": {"favours_the_defect": "most", "chemical_potentials_from_elements_at_0_K_eV": {"Se": -1.45}, "in_equilibrium_with": ["the phases into which the crystal would decompose, in its place", "elemental Cd", "solid CdSe from the Materials Project"]}, "opposite_growth": {"chemical_potentials_from_elements_at_0_K_eV": {"Se": 0.0}, "in_equilibrium_with": ["the phases into which the crystal would decompose, in its place", "elemental Se"], "adds_to_formation_energy_eV": 1.45}}, "structure": {"cell": {"a": 12.505, "b": 7.166, "c": 6.708}, "sites": [["Cd", "8b", 0.1588, 0.1754, 0], ["Zn", "4a", 0, 0.3515, 0.4833], ["Se", "8b", 0.1557, 0.1793, 0.6059], ["S", "4a", 0, 0.3563, 0.1348]], "relaxed_in": "r²SCAN+rVV10", "starting_structure": "a calculated one from the Alexandria database"}, "ground_state": {"method": "r²SCAN+rVV10", "program": "our DFT code", "energy_above_hull_meV_per_atom": 22, "magnetic_order": "none"}, "notes_on_the_results": {"notes": ["Aligned by the mean electrostatic potential, HSE06's valence-band top lies 0.32 eV below r²SCAN+rVV10's, and its conduction-band bottom 0.25 eV above r²SCAN+rVV10's, whose gap is 1.46 eV with the supercell's settings. Unless it is said below, a deep level stays put while those edges move, so its depth changes by that edge's shift.", "The level (+2/0) takes more than one electron at once (negative U), and there the charge +1 lies 0.51 eV higher.", "At a charge of +2, its nearest Zn (at first 2.45 Å away) moves about 0.55 Å outwards, and its 3 nearest Cd (at first 2.64 Å away) move about 0.6 Å outwards. At a charge of 0, its nearest Zn (at first 2.45 Å away) moves about 0.55 Å outwards, and its 3 nearest Cd (at first 2.64 Å away) move about 0.65 Å inwards.", "These energies put the crystal 22 meV per atom above its competing phases of other formulas, which is within the functional's error, so it is taken as level with them, which narrows the chemical potentials' range or fixes them.", "With the Fermi level less than 0.21 eV above the valence-band top its energy is below zero, so it would form until it had pushed the Fermi level back."]}, "run_times": {"this_property": ["Our DFT code, r²SCAN single point, 2 runs (12 atoms): 9 s (36 k-points) and 20 s (128 k-points) on 4 vCPUs (AMD EPYC).", "Our DFT code, r²SCAN single point with band energies, 3 runs (12 atoms, 36 k-points): from 10 s (bands at 4 k-points) to 27 s (bands at 57 k-points) on 4 vCPUs (AMD EPYC), summing to 47 s.", "Our DFT code, HSE06 single point (12 atoms, 36 k-points): 69 s on 16 vCPUs (AMD EPYC).", "Our DFT code, r²SCAN single point with band energies (12 atoms, 64 k-points, bands at 4 k-points): 20 s on 4 vCPUs (AMD EPYC).", "Our DFT code, r²SCAN DFPT Γ-point phonons, permittivity and Born charges with their ground state (12 atoms, 72 k-points, 6×6×6 k-mesh for the density and further k-points of its own for the field's response): 2.7 min on 16 vCPUs (AMD EPYC).", "pydefect, finite-size charge corrections, 18 runs: 2 to 4 s each on 4 vCPUs (AMD EPYC), summing to 46 s.", "Its runs, timed or not, include those on the perfect crystal, and any on an element, but not those behind its hull of competing phases."]}}